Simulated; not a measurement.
{"formula": "Cu2MnSnTe3S", "space_group": "Cm", "property": "magnetic ordering temperature, exchange couplings and magnons", "method": {"name": "r²SCAN+rVV10 fit to collinear orders' energies, with a classical Monte Carlo", "program": "The DFT code and UppASD 6.0.2", "known_error": "On insulators in our tests, it came within a quarter of the measured ordering temperature for 8 of 17, and was mostly too high."}, "notes": ["The couplings are from the energies of collinear orders, with the relaxed crystal held. 18 runs were made, in cells of up to 32 atoms. The k-meshes have 24 to 60 points.", "The Curie–Weiss temperature is much rougher than an ordering temperature, and can have the wrong sign where couplings compete.", "With the same couplings, quantum spins S would have mean-field and Curie–Weiss temperatures (S + 1)/S times as large as these classical ones.", "For Cr, Mn, Fe and Ni, r²SCAN's couplings are about 1.2 to 2.2 times too strong (judging by Alaei et al., arXiv:2504.15764). Classical spins order too low, which partly hides that in the temperature.", "The values leave out spin–orbit coupling.", "The remaining notes are on the crystal's structure and ground state.", "Without a U, the gap in r²SCAN+rVV10 of a compound with moments on an open d shell can be several times too narrow.", "r²SCAN+rVV10 can choose the wrong magnetic order, or give one to a crystal that really has none."], "caution": "Some of these results are doubtful; see the notes after them.", "values": {"neel_temperature_K": null}, "structure": {"cell": {"a": 8.443, "b": 8.444, "c": 7.249, "beta": 125.16}, "sites": [["Cu", "4b", 0, 0.2249, 0], ["Mn", "2a", 0.4517, 0, 0.4487], ["Sn", "2a", 0.0016, 0, 0.4728], ["Te", "2a", 0.5978, 0, 0.1971], ["Te", "4b", 0.1274, 0.261, 0.7554], ["S", "2a", 0.1046, 0, 0.2105]], "relaxed_in": "r²SCAN+rVV10", "starting_structure": "a calculated one from the Open Quantum Materials Database"}, "ground_state": {"method": "r²SCAN+rVV10", "program": "dft", "energy_above_hull_meV_per_atom": 84, "magnetic_order": "antiferromagnetic"}, "notes_on_the_results": {"notes": ["The fit is too poor for any of the figures below to be given as a value. Such a misfit comes from couplings of more than two spins, from orbitals that are filled differently in different orders, or from longer couplings than could be fitted.", "They are fitted to E = −Σ J e·e over pairs of unit vectors, so a positive J favours parallel spins. There are 6 couplings, out to 8.4 Å, which take in those of longer bonds. Of the couplings, 1 is too small to tell from none, and taken as none. The fit misses the energies by 1.3 meV per spin, where those energies span 19 meV per spin. The spins are Mn 5.0 μB, by the orders' net moments.", "The chief couplings in meV, each with the first atom's number of such neighbours and how their spins lie: Mn–Mn −0.84 (4 at 5.97 Å, half opposed), −1.01 (4 at 7.28 Å, half opposed), −1.40 (2 at 7.30 Å, opposed), −3.69 (2 at 8.44 Å, opposed), −1.92 (2 at 8.44 Å, opposed).", "All of one atom's couplings add up to: Mn +14.0 meV. In such a sum each counts as positive where it favours this order. In the model, parallel spins lie 18 meV per spin above this order, with the structure held.", "In the model this order is stable against every small turn, so no spiral, canting or other order lies lower.", "In a classical Monte Carlo (UppASD) it orders at 37 K, against 54 K in mean field. The order's stiffness depends on distant couplings, which stand in for all longer ones, so the Monte Carlo's figure is rough. The Curie–Weiss temperature is −83 K for these classical spins.", "Magnons, by UppASD's linear spin-wave theory without anisotropy: their band is 7.1 meV wide, and long waves travel at 6.1 km/s in the fastest direction and 2.0 in the slowest. But the long waves depend too much on distant couplings for that to be given as a value."]}, "run_times": {"this_property": ["r²SCAN+rVV10 single point, 18 runs (spin-polarised): from 15 s (16 atoms, 48 k-points) to 44 s (32 atoms, 24 k-points) on 16 vCPUs (AMD EPYC), summing to 8.6 min.", "UppASD, classical Heisenberg Monte Carlo temperature scan with the model's ground state and spin waves (2 spins and 14 couplings per cell, supercells of some thousands of spins): 29 s on 16 vCPUs (AMD EPYC).", "Together these used 2.4 vCPU-hours."]}}